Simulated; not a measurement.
{"formula": "SrPd2Ga3", "space_group": "P6/mmm", "property": "Bader charges", "method": {"name": "r²SCAN, with Bader's analysis of the density", "program": "our DFT code", "known_error": "In our tests on over 100 crystals, our DFT code's and VASP's mean charges of an element differed by 0.01 e in the median, and by about 0.3 e at most, in perchlorates, where our DFT code's match a calculation with all the electrons."}, "notes": ["A Bader charge is not an oxidation state: in a salt it's usually smaller, and in an alloy it also counts how the atoms share the space.", "Our own script averages the atoms' charges, and gives any maximum of the density on a bond between two like atoms of a non-metal or metalloid to those atoms.", "Electrons between the atoms, as in an electride, count as an atom's unless the density has a maximum there."], "structure": {"cell": {"a": 5.52, "c": 4.229}, "sites": [["Sr", "1a", 0, 0, 0], ["Pd", "2c", "1/3", "2/3", 0], ["Ga", "3g", 0.5, 0, 0.5]], "relaxed_in": "r²SCAN", "starting_structure": "a calculated one from the Alexandria database"}, "values": {"mean_charges_e": {"Sr": 1.36, "Pd": -0.72, "Ga": 0.02}, "mean_basin_volumes_Å3": {"Sr": 18.1, "Pd": 20.0, "Ga": 17.9}}, "ground_state": {"method": "r²SCAN", "program": "our DFT code", "energy_above_hull_meV_per_atom": 61, "magnetic_order": "none"}, "notes_on_the_results": {"notes": ["The remaining notes are on the crystal's structure and ground state.", "Another structure of this formula, one from Alexandria in space group Cmcm, lies 33 meV per atom below the crystal."]}, "run_times": {"this_property": ["Our DFT code, r²SCAN single point with Bader charges (6 atoms, 972 k-points): 21 s on 4 vCPUs (Intel Xeon)."]}}